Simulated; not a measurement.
{"formula": "Pt3Al2", "space_group": "P-3m1", "property": "electric field gradients and quadrupole couplings", "method": {"name": "r²SCAN", "program": "dft", "known_error": "In our tests on 74 crystals, 83 quadrupole couplings of various elements lay typically 10% from the measured ones, and within 25% four times in five, though small ones can be far off."}, "notes": ["Spin–orbit coupling is left out, which can move the gradients at and beside Pt. In our tests it moved some heavy elements' by next to nothing, and Bi's in Bi₂Se₃ by over half."], "caution": "Some of these results are doubtful; see the notes after them.", "structure": {"cell": {"a": 4.155, "c": 5.182}, "sites": [["Pt", "1a", 0, 0, 0], ["Pt", "2d", "1/3", "2/3", 0.3316], ["Al", "2d", "1/3", "2/3", 0.8163]], "relaxed_in": "r²SCAN", "starting_structure": "a calculated one from the Alexandria database"}, "values": {"sites": null}, "ground_state": {"method": "r²SCAN", "program": "dft", "energy_above_hull_meV_per_atom": 70, "magnetic_order": "none"}, "notes_on_the_results": {"notes": ["The gradients are for atoms at rest. Vzz is the tensor's principal value of largest size, in 10²¹ V/m², and η its asymmetry. A site's number counts its element's sites in the structure's order. None is given as a value, since a gradient at Pt didn't settle.", "The gradient at Pt1 didn't settle, since its Vzz of about +1.08 changes by 0.39 on a coarser mesh of k-points.", "At Pt2, Vzz = −3.43 along c (towards a neighbouring Al) and η = 0. A coarser mesh of k-points changes it by 11%.", "By Löwdin's projections, Pt2's d orbitals hold 9.05 electrons, and dxy + dx²−y² − (dxz + dyz)/2 − dz² is +0.03, with z along the axis of Vzz. These counts move charge from anions to cations, so they compare only between sites with like neighbours, and to about 0.03 electron. A positive imbalance makes Vzz more positive, but uneven p orbitals, which aren't counted, often outweigh it.", "Vzz at other sites: Al +0.50.", "At another element's site that isn't called unsure, a coarser mesh of k-points may change the gradient by up to a quarter, or by 0.04 × 10²¹ V/m² where it is small.", "The remaining notes are on the crystal's structure and ground state.", "Another structure of this formula, one built by analogy with a form of Pt₃In₂, in space group P6_3/mmc, lies 7 meV per atom below the crystal."]}, "run_times": {"this_property": ["r²SCAN single point with electric field gradients (5 atoms, 6,174 k-points, 800 eV cutoff): 19 s on 16 vCPUs (Intel Xeon).", "r²SCAN single point with electric field gradients (5 atoms, 2,250 k-points, 800 eV cutoff): 33 s on 4 vCPUs (Intel Xeon).", "r²SCAN single point (5 atoms, 1,152 k-points): 8 s on 4 vCPUs (AMD EPYC).", "Together these used 7.8 vCPU-minutes."]}}